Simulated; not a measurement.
{"formula": "Al11O15N", "space_group": "P1", "property": "Seebeck coefficient against doping and temperature", "of": {"carriers": "holes"}, "method": {"name": "Boltzmann equation at a constant relaxation time, on r²SCAN's bands with spin–orbit coupling", "program": "The DFT code and BoltzTraP2 26.3.1", "known_error": "In our only tests with gaps over 1 eV in r²SCAN, on three oxides and TiCoSb, whose gaps reach 2.2 eV, it fell short of all 14 measured coefficients, typically by a third."}, "notes": ["But for a few atoms, the crystal's cell is nearly 2 copies of a smaller one. The smaller cell's bands and phonon branches are folded into this one's zone, so a gap may be direct, or a state or mode lie at Γ, only by that folding.", "BoltzTraP2 interpolated the bands from 381 k-points that symmetry leaves distinct, and misses further points near the edges by about 1 meV.", "Each mass is that of one parabolic band with as many holes and the same conductivity or Seebeck coefficient.", "While one sign of carrier conducts, the coefficient depends on how the relaxation time changes with energy, and not on its length. The second set of values has scattering in proportion to the density of states, which in doped crystals missed measurements by more, nearly always falling short, and sometimes had the wrong sign.", "Doping only moves the Fermi level in the static crystal's bands, which is crude at 10²¹ per cm³. Phonon drag and polarons are left out, and whether the crystal can be so doped or so heated isn't calculated.", "The remaining notes are on the crystal's structure and ground state.", "The gap in r²SCAN is typically 20 to 30% too narrow, by our tests."], "caution": "Some of these results are doubtful; see the notes after them.", "structure": {"cell": {"a": 5.58, "b": 5.642, "c": 7.872, "alpha": 89.85, "beta": 88.84, "gamma": 89.77}, "sites": [["Al", "1a", 0, 0, 0], ["Al", "1a", 0.0009, 0.4875, 0.0002], ["Al", "1a", 0.0145, 0.2455, 0.6168], ["Al", "1a", 0.0311, 0.7396, 0.3555], ["Al", "1a", 0.2668, 0.2421, 0.2382], ["Al", "1a", 0.2721, 0.7498, 0.7372], ["Al", "1a", 0.5007, 0.745, 0.1191], ["Al", "1a", 0.5196, 0.236, 0.8568], ["Al", "1a", 0.5343, 0.002, 0.4844], ["Al", "1a", 0.5328, 0.4884, 0.4743], ["Al", "1a", 0.7596, 0.7499, 0.738], ["O", "1a", 0.0163, 0.9745, 0.7453], ["O", "1a", 0.0171, 0.5157, 0.7461], ["O", "1a", 0.035, 0.4869, 0.2278], ["O", "1a", 0.0365, 0.9951, 0.2283], ["O", "1a", 0.242, 0.7405, 0.978], ["O", "1a", 0.2484, 0.2436, 0.9927], ["O", "1a", 0.2812, 0.2465, 0.4818], ["O", "1a", 0.283, 0.7342, 0.4968], ["O", "1a", 0.497, 0.4889, 0.245], ["O", "1a", 0.4975, 0.9958, 0.2508], ["O", "1a", 0.5161, 0.5079, 0.7297], ["O", "1a", 0.7531, 0.2488, 0.4987], ["O", "1a", 0.7619, 0.7383, 0.4896], ["O", "1a", 0.7754, 0.7425, 0.9853], ["O", "1a", 0.7877, 0.2458, 0.972], ["N", "1a", 0.5149, 0.9737, 0.727]], "relaxed_in": "r²SCAN", "starting_structure": "a calculated one from the Materials Project"}, "values": {"net_doping_per_cm3": [1e+18, 1e+19, 1e+20, 1e+21], "seebeck_coefficient_microvolt_per_K": {"300 K": [715, 517, 319, 128], "600 K": [773, 575, 377, 179], "900 K": [810, 612, 414, 217]}, "seebeck_coefficient_with_scattering_by_density_of_states_microvolt_per_K": {"300 K": [676, 478, 281, 93], "600 K": [755, 557, 359, 168], "900 K": [806, 608, 410, 218]}, "seebeck_coefficient_by_axis_microvolt_per_K": {"best conducting": {"300 K": [706, 508, 309, 115], "600 K": [764, 566, 368, 170], "900 K": [807, 608, 410, 214]}, "second": {"300 K": [761, 563, 366, 179], "600 K": [800, 602, 403, 200], "900 K": [817, 618, 420, 218]}, "third": {"300 K": [723, 524, 326, 136], "600 K": [808, 609, 412, 221], "900 K": [850, 652, 454, 258]}}, "conductivity_over_relaxation_time_1e18_per_ohm_m_s": {"300 K": [0.0082, 0.082, 0.8, 6.7], "600 K": [0.0053, 0.052, 0.52, 4.6], "900 K": [0.004, 0.04, 0.39, 3.6]}, "conductivity_over_relaxation_time_by_axis_1e18_per_ohm_m_s": {"best conducting": {"300 K": [0.02, 0.2, 2.0, 16], "600 K": [0.012, 0.12, 1.2, 10], "900 K": [0.0087, 0.087, 0.86, 7.8]}, "second": {"300 K": [0.0039, 0.039, 0.39, 4.0], "600 K": [0.0035, 0.035, 0.35, 3.3], "900 K": [0.0028, 0.028, 0.28, 2.7]}, "third": {"300 K": [0.00057, 0.0057, 0.056, 0.46], "600 K": [0.00043, 0.0043, 0.042, 0.39], "900 K": [0.00039, 0.0039, 0.039, 0.37]}}, "fermi_level_below_the_valence_band_top_eV": {"300 K": [-0.16, -0.1, -0.04, 0.03], "600 K": [-0.38, -0.26, -0.14, -0.01], "900 K": [-0.61, -0.43, -0.25, -0.06]}, "conductivity_mass_in_electron_masses": {"300 K": [3.4, 3.4, 3.5, 4.2], "600 K": [5.4, 5.4, 5.4, 6.1], "900 K": [7.1, 7.1, 7.2, 7.8]}, "seebeck_mass_in_electron_masses": {"300 K": [5.6, 5.6, 5.5, 4.9], "600 K": [4.4, 4.4, 4.3, 4.0], "900 K": [3.9, 3.9, 3.9, 3.7]}, "highest_power_factor_over_relaxation_time_1e10_W_per_m_K2_s": {"300 K": 12, "600 K": 15, "900 K": 17}, "doping_at_that_power_factor_per_cm3": {"300 K": 5e+20, "600 K": 8e+20, "900 K": 1e+21}, "seebeck_coefficient_at_that_power_factor_microvolt_per_K": {"300 K": 183, "600 K": 195, "900 K": 217}, "gap_of_these_bands_eV": 5.05}, "ground_state": {"method": "r²SCAN", "program": "dft", "energy_above_hull_meV_per_atom": 53, "magnetic_order": "none"}, "notes_on_the_results": {"notes": ["The bands have a gap of 5.05 eV, against a gap of 5.05 eV without spin–orbit coupling.", "Within 0.3 eV of their top, the valence bands have maxima at Γ (one valley), at the zone-boundary point k = (0.5, 0, 0.5) (one valley, 0.06 eV lower), at Γ (one valley, 0.12 eV lower) and at Γ (one valley, 0.27 eV lower). Here k is in the reciprocal axes of the conventional cell. Valleys with a barrier of under 15 meV between them count as one.", "The values without an axis are for grains of all orientations side by side. In so low a symmetry the axes are the conductivity's principal ones, which are found anew at each doping and temperature. It can conduct under 5% as well along the third as it does at best, so the coefficient there is of little use.", "The highest power factor is sought among the dopings of 10¹⁷ to 10²¹ per cm³ that give the coefficient the carriers' own sign, and leave the Fermi level within 0.5 eV of the gap. At 900 K it is still rising at one of those limits."]}, "run_times": {"this_property": ["r²SCAN+SOC single point with band energies, 3 runs (27 atoms, 36 k-points): from 55 s (bands at 80 k-points) to 1.8 min (bands at 261 k-points) on 16 vCPUs (AMD EPYC), summing to 4.0 min.", "BoltzTraP2, band interpolation and Boltzmann transport (27 atoms, 14 bands, 381 irreducible k-points): 9 s on 4 vCPUs (AMD EPYC).", "BoltzTraP2, band interpolation and search for valleys (27 atoms, 14 bands, 381 irreducible k-points): 5 s on 4 vCPUs (AMD EPYC).", "Together these used 65 vCPU-minutes."]}}